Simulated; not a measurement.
{"formula": "Sr3In(BO3)3", "space_group": "R-3", "property": "orbital make-up of the electronic states", "method": {"name": "r²SCAN, with Löwdin's projections of the states", "program": "our DFT code", "known_error": "In our tests on 61 crystals, our DFT code and VASP agreed within 0.05 eV on a centre and 1 point on a share nine times in ten, but another choice of orbitals often changes a share by 10 to 60% of itself, and typically moves a centre by 0.1 eV, or by 0.3 for an early metal's d and 0.7 for a metal's p."}, "notes": ["Our DFT code projects the states on free atoms' orbitals, made orthogonal by Löwdin's method, and our own script averages over energy, so counts and shares are approximate.", "A shell's centre is the mean energy of the middle 80% of its filled states, over all its element's atoms, and its marks are the means around their 10% and 90% points. Its count includes its share of the bonds, so a formally empty shell has one too.", "What a shell has below the lowest energy that is counted, as in the 2s bands of N, O and F, is left out, so its count can be short.", "Energies are from the valence-band top, and states are counted down to −12 eV, or −17 for In 5s. A shell may have gaps between its marks, so its centre is a mean and needn't be a level. Weight in a distant band can pull a mark far out, and the centre too.", "The shares of the highest filled and the lowest empty state are means over any states that are degenerate with them. Those within 0.3 eV can differ, since a flatter band nearby can outweigh that state.", "The empty d shell of Sr is projected on for the shares, and not for the counts.", "The d shell of Sr is wide enough to take in part of the neighbours' states, so its weight in the filled states can be too high.", "These states are calculated without spin–orbit coupling, which would split In 5p.", "The remaining notes are on the crystal's structure and ground state.", "The gap in r²SCAN is typically 20 to 30% too narrow, by our tests."], "caution": "Some of these results are doubtful; see the notes after them.", "structure": {"cell": {"a": 12.188, "c": 9.196}, "sites": [["Sr", "18f", 0.0397, 0.4695, 0.3071], ["In", "3a", 0, 0, 0], ["In", "3b", 0, 0, 0.5], ["B", "18f", 0.0565, 0.1944, 0.2348], ["O", "18f", 0.0053, 0.2633, 0.1826], ["O", "18f", 0.0327, 0.8769, 0.1457], ["O", "18f", 0.0519, 0.1711, 0.383]], "relaxed_in": "r²SCAN", "starting_structure": "a calculated one from the Materials Cloud three-dimensional crystals database, as copied in the data set Massive Atomic Diversity"}, "values": {"filled_shells": {"In 5s": {"electrons_per_atom": 0.5, "centre_eV": -5.64, "lower_mark_eV": -7.0, "upper_mark_eV": -2.3}, "In 5p": {"electrons_per_atom": 0.8, "centre_eV": -4.04, "lower_mark_eV": -6.0, "upper_mark_eV": -1.5}, "B 2p": {"electrons_per_atom": 1.0, "centre_eV": -4.01, "lower_mark_eV": -5.2, "upper_mark_eV": -2.8}, "O 2p": {"electrons_per_atom": 5.0, "centre_eV": -2.34, "lower_mark_eV": -5.2, "upper_mark_eV": -0.4}}, "shares_within_0.3_eV_of_the_valence_band_top_percent": {"O 2p": 95, "Sr 4d": 3, "the rest": 2}, "shares_within_0.3_eV_of_the_conduction_band_bottom_percent": {"In 5s": 33, "O 2p": 11, "B 2p": 5, "Sr 4d": 4, "the rest": 47}, "shares_of_the_highest_filled_state_percent": {"O 2p": 96, "Sr 4d": 2, "the rest": 2}, "shares_of_the_lowest_empty_state_percent": {"In 5s": 30, "O 2p": 9, "B 2p": 4, "Sr 4d": 3, "the rest": 54}}, "ground_state": {"method": "r²SCAN", "program": "our DFT code", "energy_above_hull_meV_per_atom": 0, "magnetic_order": "none"}, "notes_on_the_results": {"notes": ["The rest of the states lies in shells that aren't named, such as most elements' outer s, or in no orbital, as between the atoms. At the conduction-band bottom it is so large that the named shells are a poor description. Most metals' empty p shells aren't projected on, so their neighbours' counts and shares take in part of that weight."]}, "run_times": {"this_property": ["Our DFT code, r²SCAN single point with density of states, 2 runs (32 atoms, 4×4×4 k-mesh, 8×8×8 k-mesh for the density of states): 28 to 39 s each on 16 vCPUs (AMD EPYC).", "Of these, the runs added for the analysis of the shells used 10 vCPU-minutes.", "Of these, the runs added for the analysis of the band edges used 7.5 vCPU-minutes."]}}